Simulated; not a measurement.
{"material": "amorphous SiO₂/largely crystalline HfO₂ with an oxide layer of 75% Sr and 25% Ho", "family": "dipole layers between amorphous silica and largely crystalline hafnia", "design": {"dopant": "Sr", "codopant": "Ho", "share": 25}, "added_cations_1e14_per_cm2": {"Ho": 1.81, "Sr": 5.44}, "method": "Learned potentials made this structure. NEP89 quenched the two films, and PET-MAD relaxed them, and then, with every mass set to 25 u, melted the middle of the stack at 5000 K, held it at 3200 K for 4.5 ps, cooled it to 1400 K in 9 ps and then to 100 K, and relaxed it. r²SCAN in our DFT code at 500 eV (PAW, Γ point, dipole correction) then relaxed it for up to 12 steps, towards 0.12 eV/Å. Atoms tagged 0 stayed where the potentials put them, and those tagged 2 moved as one body. The undoped stacks' and crystalline oxides' values were calculated beforehand in our DFT code, with the same PAW files. A threshold shift is the vacuum step of a blank, which is the same stack with a layer of HfO₂, less this stack's. The learned potential is poor for open 4f shells, so it melted Y in place of Ho, and only the DFT relaxation tells the two apart. There Ho is trivalent, with its 4f electrons held in the core, so their levels are left out of the gap.", "check_against_measurements": "This method missed its check: for six elements, differences between mean shifts were 0.32 V off, where 0.25 was allowed and predicting no change gives 0.44. That supports a large change's direction, and not its size. The other quantities are unchecked. No measured shift was compared for Ho. Measured with Sr alone, in other stacks: the most negative of five caps of unknown dose (Kirsch et al., Applied Physics Letters, 2008), whose shifts were 0.25 to 0.6 V in size (Sivasubramani et al., VLSI Symposium 2007).", "limits": "There is no silicon channel, gate metal or fixed charge, and the layer was put at the interface by hand. The potentials have no explicit long-range electrostatics. PET-MAD's energies favour large dipoles more than r²SCAN's do, so it probably exaggerates differences between layers. The slab's free faces can set its gap. The melt's height is fixed by an assumed volume for each oxide, which the added thickness mostly repeats.", "note": "This is one small glass. Its step scatters from glass to glass by 0.6 to 1.2 V, depending on the layer, so only the mean of many is a prediction. A state's shares are as our DFT code divides it among the atoms, and another division would give other shares.", "caution": "Some of these results are doubtful; see the notes after them.", "zero_of_the_shifts": "The blank only adds HfO₂ to HfO₂, which should shift nothing, yet its vacuum step lies 0.26 ± 0.05 V from that of the stack with no layer, for an unknown cause. So the zero of these shifts is unsure by about that much, and those from the blank were mostly more negative than the measured ones.", "threshold_shift_of_all_cells_V": {"mean": -0.954, "standard_error": 0.081, "cells": 128, "mean_from_the_stack_with_no_layer": -0.689}, "r2SCAN": {"vacuum_step_hafnia_less_silica_eV": -2.112, "slab_gap_eV": 3.335, "highest_filled_state_shares": {"Si": 0.04, "O": 0.95, "Hf": 0.0, "Sr": 0.0, "Ho": 0.0}, "lowest_empty_state_shares": {"Si": 0.0, "O": 0.45, "Hf": 0.55, "Sr": 0.0, "Ho": 0.0}, "threshold_shift_V": 0.572, "largest_force_left_eV_per_angstrom": 0.092, "dopants": {"Ho": {"effective_coordination_number": 4.66, "oxygen_bond_angstrom": 2.212, "share_of_its_oxygens_on_Si": 0.22, "share_of_its_oxygens_on_Hf": 0.67}, "Sr": {"effective_coordination_number": 4.8, "oxygen_bond_angstrom": 2.48, "share_of_its_oxygens_on_Si": 0.64, "share_of_its_oxygens_on_Hf": 0.4}}, "Si_O_Si_bridges": 44, "oxygens_on_one_Si": 9, "O_O_bonds": 0}, "structure_from_the_learned_potentials": {"cell_angstrom": [10.5, 10.5, 30.0], "elements": "Si O Si O O O O Si Si Si O Si Si O O O O O Si O O O Si Si O O Si O O Si Si O Si O O O O O Si O O Si O O O O O Si Si O O O O Si Si O O O O O O Si Si O O O O Si O Si O O O Hf Hf O Hf Hf O Hf Hf O O O O O O O O O Hf Hf Hf O O O O O O O Hf Hf Hf Hf O O O O Hf O O O Hf O O Hf O O O O O Hf O O O O O Hf O O O O Hf O Hf Hf Hf Hf O O O O O Hf O Sr O Ho Sr O Sr O O Sr O O O Sr Sr O Ho", "tags": "11111001000011011001110101010110000100111000010100101100000111001011101122211121121121111122211112121112121211111212221211212212111211111211122111111111111111111", "positions_angstrom": [[6.756, 5.833, 10.135], [0.43, 0.656, 12.755], [1.752, 3.892, 10.912], [3.586, 1.411, 12.525], [7.224, 0.222, 10.197], [4.228, 0.771, 6.336], [3.615, 0.023, 8.69], [0.976, 6.594, 10.268], [8.544, 1.323, 6.452], [1.654, 8.799, 6.956], [7.317, 7.693, 6.433], [6.32, 3.353, 6.488], [6.027, 3.765, 14.491], [7.041, 4.161, 10.132], [10.498, 6.438, 8.877], [7.667, 6.289, 11.359], [0.489, 7.789, 11.303], [3.289, 8.769, 6.787], [4.272, 9.977, 7.305], [6.424, 8.68, 11.918], [0.28, 8.746, 13.67], [2.266, 7.108, 13.269], [1.027, 1.058, 6.167], [5.837, 3.26, 9.447], [3.034, 5.487, 8.353], [7.666, 3.883, 14.855], [7.544, 6.204, 7.075], [2.6, 6.806, 10.273], [8.376, 9.32, 8.316], [0.422, 10.29, 14.265], [5.105, 1.951, 12.104], [3.107, 3.1, 7.462], [0.102, 6.146, 7.297], [7.594, 2.522, 5.903], [7.888, 10.376, 6.036], [8.848, 2.167, 11.977], [9.104, 5.886, 6.768], [1.35, 9.315, 8.497], [2.068, 0.965, 11.946], [9.785, 0.262, 10.276], [0.682, 5.166, 11.129], [2.081, 4.222, 7.997], [1.308, 1.248, 7.772], [0.946, 4.78, 6.99], [2.177, 1.953, 5.389], [1.51, 2.662, 11.921], [8.712, 1.345, 8.096], [6.941, 10.138, 11.71], [7.343, 9.203, 7.036], [6.665, 4.953, 6.495], [5.27, 2.18, 10.525], [1.139, 9.95, 5.909], [6.004, 0.675, 12.555], [3.793, 5.539, 9.826], [8.544, 0.18, 9.22], [5.803, 9.532, 7.428], [6.145, 2.661, 7.966], [0.892, 7.412, 6.647], [7.179, 6.339, 8.654], [5.66, 3.197, 12.976], [1.448, 3.562, 9.35], [9.483, 0.775, 11.81], [2.012, 0.276, 8.884], [4.918, 3.121, 5.651], [3.228, 4.531, 11.086], [10.025, 1.533, 5.807], [1.878, 0.791, 10.367], [1.454, 8.305, 12.571], [4.77, 4.354, 9.163], [3.613, 2.255, 6.162], [5.174, 6.347, 10.394], [8.472, 10.131, 12.419], [1.973, 9.709, 22.762], [8.979, 8.038, 23.893], [0.24, 5.601, 22.284], [2.032, 1.937, 19.741], [9.01, 2.724, 21.719], [8.904, 5.441, 15.612], [8.988, 4.612, 22.79], [3.424, 5.732, 18.264], [5.309, 7.958, 20.025], [7.229, 6.793, 24.02], [7.733, 6.91, 15.415], [7.248, 1.122, 21.438], [5.477, 1.646, 23.467], [1.787, 10.449, 15.056], [7.14, 8.838, 20.335], [9.182, 4.67, 17.669], [1.602, 4.55, 18.54], [5.144, 6.979, 18.279], [3.72, 0.31, 23.3], [7.221, 0.31, 23.311], [5.476, 8.046, 23.886], [3.762, 1.128, 21.468], [3.736, 3.694, 21.263], [9.965, 5.486, 13.988], [0.136, 1.247, 21.483], [3.731, 9.232, 24.603], [0.198, 9.105, 20.632], [8.979, 1.642, 23.483], [0.264, 0.597, 19.53], [2.02, 2.768, 17.575], [3.649, 0.412, 19.491], [3.739, 5.605, 22.283], [3.679, 6.345, 20.322], [1.978, 1.646, 23.465], [1.877, 7.232, 18.425], [1.968, 7.139, 22.086], [7.854, 4.284, 19.181], [0.406, 1.464, 17.713], [3.312, 6.147, 16.33], [5.349, 9.843, 18.969], [1.981, 2.752, 21.673], [5.49, 4.618, 22.78], [7.602, 6.041, 20.222], [0.218, 0.308, 23.31], [5.47, 7.138, 22.08], [3.729, 6.791, 24.023], [5.383, 5.24, 14.531], [0.225, 9.228, 24.611], [0.256, 6.384, 16.309], [7.078, 0.369, 19.453], [7.218, 9.231, 24.611], [1.865, 9.915, 18.968], [1.988, 4.616, 22.781], [0.23, 6.787, 24.029], [7.182, 3.708, 21.194], [7.244, 5.602, 22.282], [0.234, 3.737, 21.273], [6.99, 1.221, 17.618], [6.482, 4.121, 17.897], [5.478, 9.711, 22.751], [5.371, 2.48, 17.532], [0.191, 6.403, 20.356], [0.189, 5.953, 18.306], [9.002, 8.081, 20.178], [5.428, 2.67, 21.663], [1.975, 8.041, 23.891], [5.424, 1.898, 19.658], [9.434, 7.572, 18.342], [8.816, 2.509, 19.654], [8.982, 7.135, 22.085], [8.973, 9.705, 22.765], [1.883, 8.076, 20.252], [5.423, 2.603, 15.496], [8.925, 1.901, 16.358], [8.984, 10.207, 19.099], [1.702, 5.525, 14.896], [4.641, 7.271, 12.632], [1.529, 3.541, 15.853], [8.946, 4.377, 12.043], [3.627, 1.265, 17.54], [3.65, 9.012, 20.537], [4.162, 0.149, 14.827], [9.656, 0.012, 15.188], [3.873, 3.813, 17.913], [4.975, 8.469, 14.786], [0.537, 8.982, 16.894], [8.471, 7.767, 13.085], [2.34, 9.686, 12.303], [5.502, 6.913, 15.984]]}, "structure_after_r2SCAN": {"cell_angstrom": [10.5, 10.5, 30.0], "elements": "Si O Si O O O O Si Si Si O Si Si O O O O O Si O O O Si Si O O Si O O Si Si O Si O O O O O Si O O Si O O O O O Si Si O O O O Si Si O O O O O O Si Si O O O O Si O Si O O O Hf Hf O Hf Hf O Hf Hf O O O O O O O O O Hf Hf Hf O O O O O O O Hf Hf Hf Hf O O O O Hf O O O Hf O O Hf O O O O O Hf O O O O O Hf O O O O Hf O Hf Hf Hf Hf O O O O O Hf O Sr O Ho Sr O Sr O O Sr O O O Sr Sr O Ho", "tags": "11111001000011011001110101010110000100111000010100101100000111001011101122211121121121111122211112121112121211111212221211212212111211111211122111111111111111111", "positions_angstrom": [[6.694, 5.866, 10.121], [0.279, 0.817, 12.71], [1.731, 3.965, 10.883], [3.475, 1.482, 12.498], [7.181, 0.302, 10.135], [4.228, 0.771, 6.336], [3.615, 0.023, 8.69], [0.972, 6.675, 10.241], [8.544, 1.323, 6.452], [1.654, 8.799, 6.956], [7.317, 7.693, 6.433], [6.32, 3.353, 6.488], [5.608, 4.03, 14.388], [7.019, 4.192, 10.162], [10.498, 6.438, 8.877], [7.6, 6.373, 11.327], [0.416, 7.9, 11.195], [3.289, 8.769, 6.787], [4.272, 9.977, 7.305], [6.254, 8.851, 11.861], [0.041, 8.911, 13.573], [2.028, 7.26, 13.224], [1.027, 1.058, 6.167], [5.826, 3.308, 9.424], [3.034, 5.487, 8.353], [7.222, 4.092, 14.845], [7.544, 6.204, 7.075], [2.597, 6.868, 10.253], [8.376, 9.32, 8.316], [0.161, 10.459, 14.18], [4.964, 2.077, 12.052], [3.107, 3.1, 7.462], [0.102, 6.146, 7.297], [7.594, 2.522, 5.903], [7.888, 10.376, 6.036], [8.713, 2.288, 11.865], [9.104, 5.886, 6.768], [1.35, 9.315, 8.497], [1.952, 1.071, 11.911], [9.756, 0.29, 10.289], [0.708, 5.262, 11.139], [2.081, 4.222, 7.997], [1.308, 1.248, 7.772], [0.946, 4.78, 6.99], [2.177, 1.953, 5.389], [1.433, 2.75, 11.89], [8.712, 1.345, 8.096], [6.823, 10.293, 11.656], [7.343, 9.203, 7.036], [6.665, 4.953, 6.495], [5.145, 2.264, 10.468], [1.139, 9.95, 5.909], [5.94, 0.868, 12.511], [3.799, 5.59, 9.802], [8.544, 0.18, 9.22], [5.803, 9.532, 7.428], [6.145, 2.661, 7.966], [0.892, 7.412, 6.647], [7.179, 6.339, 8.654], [5.415, 3.381, 12.891], [1.401, 3.602, 9.341], [9.355, 0.896, 11.758], [2.012, 0.276, 8.884], [4.918, 3.121, 5.651], [3.231, 4.548, 11.015], [10.025, 1.533, 5.807], [1.843, 0.866, 10.332], [1.246, 8.462, 12.518], [4.861, 4.491, 9.094], [3.613, 2.255, 6.162], [5.136, 6.424, 10.406], [8.338, 10.269, 12.379], [1.3, 10.194, 22.626], [8.306, 8.523, 23.756], [-0.434, 6.086, 22.148], [1.364, 2.391, 19.62], [8.338, 3.203, 21.596], [8.442, 5.675, 15.511], [8.315, 5.097, 22.653], [2.818, 6.174, 18.153], [4.651, 8.427, 19.89], [6.556, 7.278, 23.884], [7.253, 7.099, 15.276], [6.575, 1.596, 21.313], [4.804, 2.131, 23.33], [1.474, 10.586, 15.055], [6.482, 9.303, 20.204], [8.568, 5.115, 17.614], [0.985, 4.989, 18.419], [4.547, 7.411, 18.168], [3.047, 0.795, 23.163], [6.548, 0.795, 23.175], [4.803, 8.531, 23.75], [3.096, 1.619, 21.337], [3.064, 4.178, 21.123], [9.555, 5.748, 13.908], [-0.537, 1.729, 21.348], [3.058, 9.717, 24.466], [-0.46, 9.583, 20.52], [8.306, 2.127, 23.346], [-0.408, 1.068, 19.391], [1.397, 3.202, 17.464], [2.985, 0.87, 19.377], [3.066, 6.09, 22.146], [3.03, 6.829, 20.201], [1.305, 2.131, 23.328], [1.274, 7.664, 18.315], [1.295, 7.624, 21.949], [7.194, 4.729, 19.053], [-0.258, 1.933, 17.584], [2.8, 6.547, 16.225], [4.676, 10.301, 18.853], [1.308, 3.235, 21.54], [4.816, 5.103, 22.643], [6.955, 6.501, 20.081], [-0.455, 0.793, 23.173], [4.796, 7.623, 21.944], [3.056, 7.276, 23.887], [4.967, 5.502, 14.395], [-0.448, 9.713, 24.475], [-0.274, 6.74, 16.216], [6.416, 0.822, 19.338], [6.545, 9.716, 24.475], [1.205, 10.375, 18.846], [1.315, 5.101, 22.645], [-0.444, 7.272, 23.893], [6.508, 4.188, 21.066], [6.571, 6.087, 22.146], [-0.441, 4.22, 21.134], [6.328, 1.608, 17.49], [5.843, 4.58, 17.746], [4.805, 10.196, 22.614], [4.736, 2.919, 17.412], [-0.463, 6.882, 20.234], [-0.432, 6.384, 18.209], [8.356, 8.556, 20.023], [4.754, 3.151, 21.53], [1.302, 8.526, 23.755], [4.78, 2.363, 19.531], [8.854, 8.05, 18.204], [8.131, 2.946, 19.54], [8.309, 7.62, 21.948], [8.3, 10.19, 22.629], [1.229, 8.552, 20.126], [4.893, 2.933, 15.39], [8.286, 2.03, 16.128], [8.319, 10.658, 18.982], [1.212, 5.898, 14.829], [4.391, 7.513, 12.52], [0.997, 3.922, 15.715], [8.947, 4.502, 11.887], [2.995, 1.708, 17.442], [2.986, 9.488, 20.429], [3.835, 0.356, 14.866], [9.354, 0.216, 15.041], [3.249, 4.247, 17.803], [4.625, 8.698, 14.71], [0.081, 9.314, 16.802], [8.231, 7.896, 13.018], [2.166, 9.82, 12.301], [5.034, 7.13, 15.9]]}, "notes_on_the_results": {"known_limit": "Where our DFT code holds a lanthanide's 4f shell in the core, it uses pslibrary's PAW files with an added f projector. That projector was set by agreement with VASP, so a repeat in VASP isn't wholly independent. "}, "run_times": ["melt and quench of 2 cells with the learned potential PET-MAD, 64 runs (161 atoms): 2,515 to 6,656 s each on 4 vCPUs (AMD EPYC, Intel Xeon).", "r²SCAN relaxation in our DFT code, 128 runs (161 atoms): 128 to 1,848 s each on 16 vCPUs (AMD EPYC, Intel Xeon).", "HSE06 single point in our DFT code, 4 runs (161 atoms): 502 to 836 s each on 16 vCPUs (AMD EPYC, Intel Xeon)."]}